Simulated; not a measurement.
{"material": "amorphous Zn₇₂Si₂₈ oxide", "family": "amorphous oxide semiconductors", "design": {"base": "Zn", "second": "Si", "second_percent": 28, "third": null, "third_percent": 0, "fourth": null, "fourth_percent": 0}, "nominal_atomic_percent": {"O": 56.14, "Si": 12.28, "Zn": 31.58}, "method": "One cell of this glass, which learned potentials quenched from the melt and DFT then relaxed. One cell's values scatter about the glass's. Springs kept the hot anions from pairing. So fast a quench leaves more disorder than a real glass has, and the composition may really crystallise or unmix. VASP then calculated the cells in r²SCAN+rVV10 at one k-point, without spin. A cell counts as relaxed if no force is over 0.15 eV/Å. A learned potential proposes how the ions follow a strain or a field, and directions in which it slides are pinned. That can leave one cell's modulus a fifth too high. The moduli are Voigt's averages, an upper bound. Neighbours are counted within 1.32 times the cation's usual distance to its three nearest anions, and their means are over the cations. The mean bond length averages each kind of bond's median. The formation energy is from the elements' crystals and molecules, whose runs had their own cutoff and k-meshes, with no correction. The electrons' responses are plain r²SCAN's. ε∞ is from our DFT code, by perturbation theory on a 3×3×3 mesh, with the cells as VASP had relaxed them. The ions' part of κ is VASP's, with Born charges from a finite field at one k-point. The spectrum is VASP's, of independent electrons on a 3×3×3 mesh, with the empty bands raised by HSE06's shift. Tauc's line is fitted where α is 30,000 to 200,000 per cm, and no gap is given where it ends well below the cells' lowest transitions. The index is at 633 nm, from our DFT code's ε∞, with that spectrum's dispersion.", "check_against_measurements": {"summary": "Against measurements on dense films and bulk glasses of oxides and oxynitrides, this method's mean error, and its root-mean-square error in a change, were: density 1% low and 5% (45 cases); Young's modulus 18% low and 21% (29 cases); index 1% high and 3% (34 cases); dielectric constant κ 3% low and 37% (76 cases); Tauc gap 13% low and 23% (31 cases, and 1 with no value). Over amorphous materials of all sorts, they were 1% high and 2% for 50 bond lengths, and 1% high and 13% for 53 coordination numbers. No formation energy or thermal conductivity was compared. Those cases had ε∞ from VASP's finite field at one k-point, so the index and κ with our DFT code's ε∞ haven't been compared with measurements.", "properties": {"density": {"bar": "met", "least_change_taken_as_resolved": "12%"}, "Young's modulus": {"bar": "missed, with an error in a change of 21% (23% among films), against a bar of 11% and 64% for predicting no change", "least_change_taken_as_resolved": "26%"}, "refractive index": {"bar": "missed, with an error in a change of 4.1% among films, against a bar of 3.5% and 19% for predicting no change", "least_change_taken_as_resolved": "7%"}, "dielectric constant κ": {"bar": "missed, with an error in a change of 37% (45% among films), against a bar of 15% and 90% for predicting no change", "least_change_taken_as_resolved": "57%"}, "mean bond length": {"bar": "missed, with an error in a change of 2.7% among films, against a bar of 2% and 22% for predicting no change", "least_change_taken_as_resolved": "4%"}, "mean coordination number": {"bar": "missed, with an error in a change of 13% (15% among films), against a bar of 10% and 69% for predicting no change", "least_change_taken_as_resolved": "17%"}}}, "atoms_in_the_cell": {"O": 55, "Si": 12, "Zn": 31}, "density_g_per_cm3": 4.282, "youngs_modulus_gpa": 72.731, "mean_coordination": 4.023, "mean_bond_length_angstrom": 1.882, "formation_energy_ev_per_atom": -2.071, "static_dielectric_constant": 8.925, "refractive_index": 1.784, "bulk_modulus_gpa": 64.968, "shear_modulus_gpa": 27.688, "electronic_dielectric_constant": 3.103, "hse06_gap_between_levels_at_gamma_ev": 3.822, "failures": [], "structure_from_the_learned_potential": {"cubic_cell_side_angstrom": 10.879, "positions_angstrom": {"O": [[4.144, 10.661, 4.113], [6.16, 9.03, 4.903], [1.232, 10.126, 5.006], [8.593, 2.13, 6.098], [2.357, 3.545, 4.913], [3.158, 5.777, 2.388], [3.776, 0.314, 9.267], [9.153, 0.362, 3.778], [3.36, 5.242, 6.659], [6.504, 8.855, 0.163], [4.256, 2.434, 2.742], [0.81, 4.348, 6.87], [9.112, 7.707, 5.715], [0.447, 1.582, 5.95], [2.77, 2.726, 7.548], [1.488, 4.041, 1.586], [5.202, 5.823, 4.021], [1.247, 1.197, 2.727], [10.162, 3.402, 4.032], [7.555, 7.055, 9.459], [0.222, 5.807, 3.83], [8.301, 3.162, 9.108], [1.696, 1.152, 10.578], [5.523, 3.326, 5.806], [10.04, 4.957, 9.936], [6.127, 1.904, 8.44], [2.254, 9.351, 10.052], [6.593, 2.694, 0.15], [9.791, 10.063, 1.314], [6.071, 4.461, 9.066], [6.283, 10.5, 2.638], [10.718, 2.618, 8.722], [3.915, 4.326, 0.266], [4.961, 7.768, 2.208], [9.369, 4.965, 2.016], [3.588, 10.697, 1.071], [0.872, 7.366, 6.339], [6.504, 0.762, 5.038], [9.794, 2.707, 0.413], [3.151, 7.5, 4.294], [10.755, 7.482, 8.787], [4.956, 7.19, 9.645], [10.427, 7.459, 0.627], [1.543, 10.778, 7.623], [7.212, 3.154, 3.057], [6.286, 9.125, 8.326], [8.436, 5.486, 4.413], [0.107, 8.589, 3.0], [8.415, 8.109, 2.33], [8.996, 5.412, 7.07], [3.725, 8.655, 6.736], [6.649, 5.428, 1.21], [10.001, 10.28, 6.664], [6.741, 6.411, 6.38], [1.822, 6.075, 0.057]], "Si": [[0.616, 0.017, 6.301], [6.731, 3.028, 9.45], [9.893, 8.502, 1.783], [2.352, 3.946, 6.52], [2.656, 5.047, 0.963], [5.776, 10.41, 4.206], [4.178, 6.831, 3.242], [2.797, 10.822, 10.539], [8.321, 6.322, 5.866], [9.786, 4.908, 3.575], [6.265, 8.139, 9.583], [9.773, 3.349, 9.793]], "Zn": [[6.794, 2.207, 6.616], [0.952, 2.315, 4.264], [8.061, 3.615, 1.285], [3.2, 0.842, 2.727], [5.541, 2.495, 4.109], [1.2, 7.797, 10.265], [5.769, 8.529, 6.651], [4.269, 1.853, 8.223], [0.076, 10.563, 3.237], [10.263, 8.476, 7.212], [5.039, 2.975, 1.189], [8.132, 10.302, 2.313], [10.869, 5.382, 0.822], [5.193, 5.173, 5.894], [5.338, 5.595, 10.557], [3.071, 9.595, 8.213], [2.742, 7.027, 6.294], [1.432, 1.586, 8.638], [5.114, 9.55, 1.324], [0.67, 2.103, 1.087], [8.544, 0.142, 5.628], [9.33, 6.91, 9.954], [6.882, 7.35, 1.481], [0.063, 5.934, 7.58], [1.877, 4.827, 3.582], [10.167, 2.975, 6.818], [6.708, 5.049, 3.139], [7.327, 5.604, 8.19], [8.582, 2.225, 4.062], [0.084, 7.633, 4.623], [3.03, 9.363, 4.985]]}}, "structure_relaxed_by_dft": {"cubic_cell_side_angstrom": 10.795, "positions_angstrom": {"O": [[4.135, 10.73, 4.209], [5.855, 8.74, 4.709], [1.259, 10.036, 4.959], [8.526, 2.15, 6.031], [2.392, 3.534, 4.879], [3.159, 5.714, 2.358], [3.838, 0.267, 9.26], [9.103, 0.391, 3.736], [3.364, 5.208, 6.667], [6.49, 8.805, 0.12], [4.081, 2.526, 2.634], [0.824, 4.322, 6.823], [9.014, 7.707, 5.686], [0.499, 1.593, 5.916], [2.77, 2.687, 7.514], [1.45, 4.016, 1.57], [5.156, 5.756, 4.011], [1.231, 1.206, 2.7], [10.079, 3.396, 3.993], [7.46, 6.894, 9.427], [0.222, 5.809, 3.777], [8.207, 3.262, 9.015], [1.732, 1.194, 10.508], [5.41, 3.23, 5.789], [10.023, 4.926, 9.825], [6.121, 1.787, 8.346], [2.224, 9.298, 10.019], [6.537, 2.604, 0.119], [9.643, 9.98, 1.226], [5.918, 4.358, 8.925], [6.221, 10.479, 2.663], [10.597, 2.552, 8.637], [3.855, 4.286, 0.187], [4.922, 7.692, 2.136], [9.245, 4.94, 1.988], [3.57, 10.607, 1.129], [0.867, 7.316, 6.308], [6.584, 0.433, 5.248], [9.677, 2.682, 0.404], [3.091, 7.443, 4.244], [10.671, 7.454, 8.753], [4.884, 7.214, 9.489], [10.316, 7.384, 0.647], [1.631, 10.69, 7.563], [7.067, 3.121, 3.04], [6.427, 9.025, 8.172], [8.36, 5.467, 4.375], [0.094, 8.56, 2.958], [8.311, 8.026, 2.355], [8.968, 5.367, 7.0], [3.75, 8.56, 6.718], [6.555, 5.348, 1.15], [9.981, 10.23, 6.654], [6.69, 6.341, 6.361], [1.817, 6.055, 0.042]], "Si": [[0.677, 0.028, 6.261], [6.648, 2.957, 9.334], [9.765, 8.448, 1.771], [2.367, 3.91, 6.497], [2.628, 5.006, 0.939], [5.729, 10.263, 4.226], [4.158, 6.787, 3.215], [2.804, 10.753, 10.502], [8.264, 6.297, 5.828], [9.706, 4.899, 3.534], [6.255, 8.085, 9.455], [9.69, 3.329, 9.701]], "Zn": [[6.708, 2.049, 6.497], [0.951, 2.332, 4.224], [7.947, 3.574, 1.257], [3.167, 0.848, 2.752], [5.261, 2.716, 4.028], [1.174, 7.771, 10.243], [5.789, 8.39, 6.546], [4.255, 1.773, 8.141], [0.092, 10.506, 3.221], [10.188, 8.429, 7.188], [4.989, 2.968, 1.113], [8.057, 10.308, 2.282], [10.776, 5.351, 0.829], [5.176, 5.114, 5.907], [5.232, 5.579, 10.378], [3.107, 9.457, 8.213], [2.73, 6.973, 6.273], [1.415, 1.574, 8.577], [5.115, 9.487, 1.305], [0.667, 2.131, 1.077], [8.523, 0.099, 5.613], [9.241, 6.86, 9.889], [6.83, 7.274, 1.428], [0.099, 5.89, 7.583], [1.884, 4.851, 3.598], [10.081, 2.996, 6.729], [6.688, 5.066, 3.099], [7.324, 5.435, 8.15], [8.469, 2.233, 4.036], [0.119, 7.636, 4.594], [3.076, 9.299, 4.977]]}}, "run_times": ["r²SCAN response to a field in our DFT code, 4 runs (98 atoms): 23 to 31 s each on one H100."]}